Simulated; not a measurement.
{"formula": "Ru5Sn7", "space_group": "I4mm", "property": "relaxed structure and formation energy", "method": {"name": "r²SCAN", "program": "dft", "known_error": "On alloys and other crystals with few anions or none in our tests, it missed measured formation enthalpies by 0.05 eV per atom and volumes by 1.5% on average. Its competing phases and elements may have used any of our builds. Put on one zero, their energies agreed within 0.13 meV per atom in nine of ten, but about one magnetic run in fifty ended in another state."}, "notes": ["A learned potential took the relaxation's first steps, and DFT finished it. No distortion of lower symmetry was looked for, except any that an order of spins or orbitals brings, so the crystal may be unstable against one.", "The values with spin–orbit coupling rest on a further run, with no atom moved and the spins started along c. All the others leave it out.", "The hull is built from a list of measured and predicted phases of these elements, in the same method. Most of those were relaxed by a learned potential and then loosely by DFT, which in a few left the potential's cell as it was.", "In our tests the cohesive energies of 22 transition metals missed by 0.4 eV per atom on average, and a compound carries its elements' errors in proportion.", "The states at the Fermi level are averaged over about 0.1 eV.", "A label such as Ru1 counts that element's sites, in the structure's order.", "The formation energy is relative to hcp Ru and grey Sn.", "Our list of phases has no other structure of this formula, so none was compared.", "r²SCAN puts grey tin, the reference for Sn, about 0.1 eV per atom too far below white tin, the metal (against the real difference in Mehl et al., arXiv:2010.07168). So a metal's formation energy can be about 0.1 eV too high for each Sn atom, as our fit to measured intermetallics also finds, with a wide scatter. That changes its energy above the hull only where elemental Sn is a competing phase."], "caution": "Some of these results are doubtful; see the notes after them.", "structure": {"cell": {"a": 8.601, "c": 6.351}, "sites": [["Ru", "2a", 0, 0, 0], ["Ru", "8d", 0.2402, 0, 0.3009], ["Sn", "2a", 0, 0, 0.5902], ["Sn", "4b", 0, 0.5, 0.0664], ["Sn", "8c", 0.2144, 0.2144, 0.9685]], "relaxed_in": "r²SCAN", "before_relaxation": {"source": "a calculated one from the Alexandria database", "space_group": "I4mm", "cell": {"a": 8.662, "c": 6.406}, "sites": [["Ru", "2a", 0, 0, 0], ["Ru", "8d", 0.2395, 0, 0.3004], ["Sn", "2a", 0, 0, 0.5902], ["Sn", "4b", 0, 0.5, 0.0678], ["Sn", "8c", 0.2138, 0.2138, 0.9648]]}}, "values": {"formation_energy_eV_per_atom": -0.082, "energy_above_hull_meV_per_atom": 64, "cohesive_energy_eV_per_atom": 4.61, "band_gap_eV": 0.0, "states_at_fermi_level_per_eV_per_atom": 0.85, "unenhanced_sommerfeld_coefficient_mJ_per_K2_per_mol_of_atoms": 2.01, "density_g_per_cm3": 9.45, "volume_Å3_per_atom": 19.57, "magnetic_order": "ferromagnetic", "kind_of_order_is_decided_in_this_method": false, "net_moment_μB_per_formula_unit": 0.37, "formation_energy_with_spin_orbit_eV_per_atom": -0.08, "band_gap_with_spin_orbit_eV": 0.0, "dimensions_of_bonding": 3, "is_polar": true, "nearest_neighbours_Å": {"Ru–Sn": 2.6}, "neighbours": {"Ru1": "5 Sn (1 at 2.60 and 4 at 2.62 Å) and 4 Ru at 2.81 Å", "Ru2": "7 Sn at 2.69 to 2.81 Å and 3 Ru (1 at 2.81 and 2 at 2.92 Å)", "Sn1": "5 Ru (1 at 2.60 and 4 at 2.76 Å)", "Sn2": "4 Ru (2 at 2.69 and 2 at 2.80 Å) and 6 Sn (4 at 3.13 and 2 at 3.18 Å)", "Sn3": "5 Ru (1 at 2.62, 2 at 2.71 and 2 at 2.81 Å) and 4 Sn (2 at 3.13 and 2 at 3.29 Å)"}, "lowest_mixture_of_other_formulas": [{"formula": "Ru2Sn3", "space_group": "P-4c2", "share_of_atoms": 0.972, "formation_energy_eV_per_atom": -0.151, "structure_is_from": "the Materials Project"}, {"formula": "Ru", "share_of_atoms": 0.028}], "energy_above_that_mixture_meV_per_atom": 64}, "notes_on_the_results": {"notes": ["The magnetic order is undecided, since the lowest states are too close to rank with confidence. DFT often gives a metal weak moments that the real one lacks, so this one's may not be real.", "Its states at the Fermi level have no value with spin–orbit coupling, since the ground state and the further runs with it and without it don't all have the same net moment, which may or may not be the coupling's doing."]}, "run_times": {"relaxation_and_ground_state": ["The learned potential PET-MAD, first guess at the structure, which DFT may not use (12 atoms): 12 s on 4 vCPUs (AMD EPYC).", "r²SCAN single point, 6 runs (12 atoms): from 12 s (160 k-points, light settings) to 45 s (160 k-points, spin-polarised, light settings) on 4 vCPUs (Intel Xeon), summing to 2.5 min.", "r²SCAN single point, 5 runs (spin-polarised): from 15 s (12 atoms, 160 k-points, light settings) to 27 s (12 atoms, 360 k-points) on 16 vCPUs, summing to 1.8 min.", "r²SCAN relaxation, 2 runs (12 atoms, 192 k-points, spin-polarised, 7 steps): 44 to 49 s each on 16 vCPUs (Intel Xeon).", "r²SCAN single point with band energies (12 atoms, 360 k-points, bands at 94 k-points, spin-polarised): 84 s on 16 vCPUs (Intel Xeon).", "r²SCAN single point with density of states, 2 runs (12 atoms, 5×5×5 k-mesh, 10×10×10 k-mesh for the density of states, spin-polarised): 20 to 28 s each on 16 vCPUs (Intel Xeon).", "r²SCAN+SOC single point with density of states (12 atoms, 5×5×5 k-mesh, 10×10×10 k-mesh for the density of states): 46 s on 16 vCPUs (Intel Xeon).", "Together these used 1.9 vCPU-hours."]}}